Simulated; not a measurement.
{"formula": "CaAl2P2", "space_group": "P6_3/mmc", "property": "effective masses", "method": {"name": "r²SCAN without spin–orbit coupling or phonons, as the bare bands' conductivity masses, averaged over each edge's carriers at 300 K", "program": "The DFT code and BoltzTraP2 26.3.1", "known_error": "In our tests against HSE06 with spin–orbit coupling, r²SCAN's mean masses were 8% off for the electrons of 12 semiconductors and 13% off for the holes of nine, which were mostly too light."}, "notes": ["A carrier's mass is the harmonic mean over directions.", "The distance to the next band is the least at one k-point, among the states within 0.1 eV of the edge."], "structure": {"cell": {"a": 3.833, "c": 16.77}, "sites": [["Ca", "2a", 0, 0, 0], ["Al", "4f", "1/3", "2/3", 0.1729], ["P", "4f", "1/3", "2/3", 0.6132]], "relaxed_in": "r²SCAN", "starting_structure": "a calculated one, made by putting other elements into a structure from the Materials Project or the Crystallography Open Database and relaxing it with the learned potential PET-OMat"}, "values": {"electron_mass_mₑ": 0.37, "electron_masses_by_direction_mₑ": {"in the ab plane": 0.26, "along c": 2.7}, "electron_density_of_states_mass_mₑ": 1.5, "effective_density_of_conduction_states_at_300_K_per_cm3": 4.6e+19, "conduction_bottom_at": "M", "distance_to_the_next_conduction_band_eV": 0.0, "hole_mass_mₑ": 0.27, "hole_masses_by_direction_mₑ": {"in the ab plane": 0.67, "along c": 0.12}, "hole_density_of_states_mass_mₑ": 0.36, "effective_density_of_valence_states_at_300_K_per_cm3": 5.5e+18, "valence_top_at": "Γ", "distance_to_the_next_valence_band_eV": 1.33}, "ground_state": {"method": "r²SCAN", "program": "dft", "energy_above_hull_meV_per_atom": 25, "magnetic_order": "none"}, "notes_on_the_results": {"notes": ["The remaining notes are on the crystal's structure and ground state.", "At its size, the gap in r²SCAN is typically 20 to 40% too narrow, by our tests, and can be under half the real one."]}, "run_times": {"this_property": ["r²SCAN single point with band energies (10 atoms, 128 k-points, bands at 32 k-points): 11 s on 4 vCPUs (AMD EPYC).", "r²SCAN single point with band energies, 5 runs (10 atoms, 128 k-points): from 5 s (bands at 183 k-points) to 12 s (bands at 320 k-points) on 16 vCPUs (AMD EPYC), summing to 39 s.", "BoltzTraP2, band interpolation and Boltzmann transport (10 atoms, 4 bands, 437 irreducible k-points): 53 s on 4 vCPUs (AMD EPYC).", "Together these used 15 vCPU-minutes."]}}